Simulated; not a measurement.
{"formula": "CaAl2Se4", "space_group": "P4/nbm", "property": "electric field gradients and quadrupole couplings", "method": {"name": "r²SCAN+rVV10", "program": "dft", "known_error": "In our tests on 74 crystals, 83 quadrupole couplings of various elements lay typically 10% from the measured ones, and within 25% four times in five, though small ones can be far off."}, "notes": ["The gradients are for atoms at rest. Vzz is the tensor's principal value of largest size. A coupling is the size of eQVzz/h, for the isotope's tabulated quadrupole moment Q (Stone, IAEA, INDC(NDS)-0833, 2021). A site's number counts its element's sites in the structure's order.", "The remaining notes are on the crystal's structure and ground state.", "The gap in r²SCAN+rVV10 is typically 20 to 30% too narrow, by our tests."], "caution": "The crystal's structure or ground state is in some doubt; see the notes after the results.", "values": {"sites": {"Ca": {"Vzz_1e21_V_per_m2": 1.0, "asymmetry": 0.0, "isotope": "43Ca", "quadrupole_coupling_size_MHz": 0.991, "highest_NQR_line_MHz": 0.212}, "Al1": {"Vzz_1e21_V_per_m2": -0.58, "asymmetry": 0.0, "Vzz_axis": "along c", "isotope": "27Al", "quadrupole_coupling_size_MHz": 2.04, "highest_NQR_line_MHz": 0.612}, "Al2": {"Vzz_1e21_V_per_m2": -0.82, "asymmetry": 0.0, "Vzz_axis": "along c", "isotope": "27Al", "quadrupole_coupling_size_MHz": 2.92, "highest_NQR_line_MHz": 0.875}, "Se": {"Vzz_1e21_V_per_m2": -11.6, "asymmetry": 0.57}}}, "structure": {"origin_choice": 2, "cell": {"a": 7.495, "c": 6.185}, "sites": [["Ca", "2a", 0.25, 0.25, 0], ["Al", "2c", 0.75, 0.25, 0], ["Al", "2d", 0.75, 0.25, 0.5], ["Se", "8m", 0.0772, 0.9228, 0.247]], "relaxed_in": "r²SCAN+rVV10", "starting_structure": "a guess, made by putting other elements into a structure that a learned potential had relaxed, and scaling its cell"}, "ground_state": {"method": "r²SCAN+rVV10", "program": "dft", "energy_above_hull_meV_per_atom": 8, "magnetic_order": "none"}, "notes_on_the_results": {"notes": ["By Löwdin's projections, Al1's p orbital along the axis of Vzz holds 0.55 electrons, and the two across it 0.60 each on average; Al2's p orbital along the axis of Vzz holds 0.54 electrons, and the two across it 0.55 each on average. These counts move charge from anions to cations, so they compare only between sites with like neighbours, and to about 0.03 electron. In our tests an imbalance of under 0.2 electron followed the gradient poorly.", "The remaining notes are on the crystal's structure and ground state.", "The crystal lies 8 meV per atom above another structure of this formula, one from OQMD in space group Fddd."]}, "run_times": {"this_property": ["r²SCAN+rVV10 single point with electric field gradients (14 atoms, 108 k-points): 24 s on 4 vCPUs (Intel Xeon).", "r²SCAN+rVV10 single point (14 atoms, 108 k-points): 34 s on 4 vCPUs (Intel Xeon).", "Together these used 3.9 vCPU-minutes."]}}